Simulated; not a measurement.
{"film": "organosilicate glass (SiCOH) with CH₂ as a quarter of its bridges", "guest": "Cd", "method": "Plane-wave PAW DFT in our DFT code, at Γ, in fixed periodic cells with one added atom of the guest. Many starts were proposed by a learned potential, and r²SCAN found every structure here, with a cutoff of 330 eV, coarse grids and a held total spin. Energies are single points at those structures, with a free spin and the program's search for lower electronic states, in r²SCAN, r²SCAN+rVV10 and PBEsol at 570 eV, and in HSE06 and DD-PBE0 at 510 eV. (The cutoffs are smooth, and the program's warnings quote their upper ends, 10% higher.) Another method may prefer another site, spin or path than r²SCAN's. DD-PBE0 is PBE0 with 1/ε∞ of exact exchange, here 0.44. A full shell with a wide gap was tested for a magnetic state only in r²SCAN. There is no spin–orbit coupling, and no thermal or zero-point term. A cell's highest filled and lowest empty Kohn–Sham levels are given where they lie at the guest, shifted for its images, which can put them outside the gap.", "cells": "The film is modelled by 5 periodic cells, with no surface, which were chosen from 12 for a low energy and a wide gap. Each was built from chosen groups, with no dangling bond, by Wooten, Winer and Weaire's bond switching on our own rough springs, at a chosen 1.75 g/cm³, so its chemistry is assumed, and a deposited film has more defects. The learned potential PET-MAD-S 1.6 then relaxed each, with or without a brief anneal, and kept whichever of 50 or more local disturbances lowered it, and r²SCAN+rVV10 relaxed it to zero stress. This record uses 3 of them.", "check_against_measurements": "We found no measured energy of solution or charge level to check these against. Ten ions' bonds in silica, two silicate glasses and As₂Se₃ were a mean of 3.7% from those in X-ray absorption, and mostly too long, which missed our mark of 3%. The measured ions have compensating charges nearby, which these lack, and six are in a glass of another composition.", "known_errors": "Cells scatter by a median 0.14 eV, and in 10 trials another seed's first search moved the stablest energy by a mean of 0.15 eV (each about 6% of a typical one), and at worst by 0.65 eV. In cells four times as large, 9 energies at charge +1 moved by a mean of 0.02 eV (about 1%), 16 at +2 by 0.10 eV (2%), and 10 at higher charges by 0.25 eV (5%), and at worst by 0.53 eV. About a tenth of charged sites have a potential that is centred away from the guest, and can be further off. VASP's r²SCAN, at the same structures, differed from 21 energies of solution by a mean of 0.04 eV (1.5%). A search twice as hard found a site over 0.1 eV lower for 16 of 81 charges, and ended that much higher for 3. Real films have rarer and deeper sites, and other defects, than a few small cells do, and their density may differ.", "film_alone": {"atoms_in_a_cell": {"Si": 32, "C": 16, "O": 48, "H": 32}, "density_g_per_cm3": 1.85, "r²SCAN_permittivity_at_Γ_as_a_median_of_three_cells": {"static": 3.51, "optical": 2.25}, "gap_at_Γ_eV": {"r²SCAN": 5.6, "r²SCAN+rVV10": 5.43, "PBEsol": 5.04, "HSE06": 6.34, "DD-PBE0": 8.67}}, "definitions": "An energy of solution is that of moving one atom from its own crystal (hcp Cd, relaxed in each semilocal method on a dense mesh), or from the vacuum, to the lowest site found in a cell. Any electrons go to or from the middle of that method's gap. A real contact sets another Fermi level, and each eV higher adds the charge × 1 eV, so a negative energy needn't mean that the metal dissolves. A charge is the whole cell's, and needn't be the guest's oxidation state. Its images are corrected by Kumagai and Oba's scheme. Charges from 0 to +2 were tried. A learned potential relaxed over 100 starts in a cell, in its voids and its bonds, and at each charge r²SCAN relaxed the lowest few and some others. The guest replaces no atom, so a slow reaction with the film could end lower. A charge has values only if r²SCAN leaves no loose electron, hole or spin in the film in at least half of the cells, though the film's own bonds may take up or give a pair of electrons. A level under 0 or over the gap lies in a band. Two of the film's atoms count as bonded up to 0.33 Å over their covalent radii's sum, unless both are Si, Ge, B or P and they share two or more N, O or C neighbours. A bond is listed as broken or made only if their distance also changes by over 0.5 Å, and a metal's contacts with metals, Si or Ge aren't listed.", "stablest_charge_at_mid-gap": {"r²SCAN": "0", "r²SCAN+rVV10": "0", "PBEsol": "0", "HSE06": "0", "DD-PBE0": "0"}, "its_mean_energy_of_solution_eV": {"from_its_crystal": {"r²SCAN": 0.95, "r²SCAN+rVV10": 0.94, "PBEsol": 1.12}, "from_the_free_atom": {"r²SCAN": -0.12, "r²SCAN+rVV10": -0.39, "PBEsol": -0.08, "HSE06": 0.06, "DD-PBE0": 0.07}}, "mean_charge_levels_over_the_valence_edge_eV": {"r²SCAN": {"+2/+1": 0.99, "+1/0": 1.4}, "r²SCAN+rVV10": {"+2/+1": 1.03, "+1/0": 1.43}, "PBEsol": {"+2/+1": 0.84, "+1/0": 1.09}, "HSE06": {"+2/+1": 1.51, "+1/0": 1.83}, "DD-PBE0": {"+2/+1": 2.91, "+1/0": 3.35}}, "methods_agree_on": {"the_stablest_charge": true, "the_sign_from_its_crystal": true, "the_sign_from_the_free_atom": false}, "by_charge": {"0": {"mean_from_its_crystal_eV": {"r²SCAN": 0.95, "r²SCAN+rVV10": 0.94, "PBEsol": 1.12}, "mean_from_the_free_atom_eV": {"r²SCAN": -0.12, "r²SCAN+rVV10": -0.39, "PBEsol": -0.08, "HSE06": 0.06, "DD-PBE0": 0.07}, "r²SCAN_lowest_sites": {"cell 1": {"from_its_crystal_eV": 0.93, "film's_bonds_changed": "none", "neighbours_Å": "none (the nearest is O at 3.56)", "guest's_Bader_charge_e": 0.07, "cell's_moment_μB": 0, "highest_filled_level": {"over_the_film's_valence_edge_eV": 1.57, "share_on_the_guest": 0.83}, "atoms_within_3.6_Å_of_the_guest_xyz": "O 3.01 -1.16 -1.52"}, "cell 2": {"from_its_crystal_eV": 1.01, "film's_bonds_changed": "none", "neighbours_Å": "none (the nearest is H at 2.85)", "guest's_Bader_charge_e": 0.11, "cell's_moment_μB": 0, "highest_filled_level": {"over_the_film's_valence_edge_eV": 1.57, "share_on_the_guest": 0.68}, "atoms_within_3.6_Å_of_the_guest_xyz": "H 1.17 1.63 2.02; H 0.58 -2.86 -0.11; O 1.82 1.74 -1.87; H -1.87 -2.37 0.86; H -1.49 -1.62 2.39; O -2.43 2.22 -0.23; H 1.73 -0.72 -2.88; O -3.19 -0.04 -1.39; O 3.05 -1.87 0.13"}, "cell 3": {"from_its_crystal_eV": 0.9, "film's_bonds_changed": "none", "neighbours_Å": "none (the nearest is H at 3.36)", "guest's_Bader_charge_e": 0.07, "cell's_moment_μB": 0, "highest_filled_level": {"over_the_film's_valence_edge_eV": 0.9, "share_on_the_guest": 0.78}, "atoms_within_3.6_Å_of_the_guest_xyz": "H 1.29 0.02 -3.10; H 2.59 0.77 -2.16; H -1.84 -1.67 2.51"}}}, "+1": {"mean_from_its_crystal_eV": {"r²SCAN": 2.35, "r²SCAN+rVV10": 2.22, "PBEsol": 2.55}, "mean_from_the_free_atom_eV": {"r²SCAN": 1.28, "r²SCAN+rVV10": 0.89, "PBEsol": 1.35, "HSE06": 1.41, "DD-PBE0": 1.06}, "r²SCAN_lowest_sites": {"cell 1": {"from_its_crystal_eV": 2.35, "charge_correction_in_that_eV": 0.46, "film's_bonds_changed": "none", "neighbours_Å": "O 2.42, O 2.44", "guest's_Bader_charge_e": 0.82, "cell's_moment_μB": 1.0, "guest's_Hirshfeld_moment_μB": 0.76, "highest_filled_level": {"over_the_film's_valence_edge_eV": 0.06, "share_on_the_guest": 0.7}, "lowest_empty_level": {"over_the_film's_valence_edge_eV": 1.46, "share_on_the_guest": 0.68}, "atoms_within_3.6_Å_of_the_guest_xyz": "O 1.54 -1.66 0.87; O -0.46 0.94 2.21; O -0.98 2.63 0.35; H -1.09 -2.78 0.63; Si -0.36 2.58 1.87; O 2.94 -0.83 -1.20; Si 3.00 -1.74 0.14; Si 0.89 -2.62 2.11"}, "cell 2": {"from_its_crystal_eV": 2.36, "charge_correction_in_that_eV": 0.43, "film's_bonds_changed": "none", "neighbours_Å": "O 2.52, O 2.67, O 2.68", "guest's_Bader_charge_e": 0.83, "cell's_moment_μB": 1.0, "guest's_Hirshfeld_moment_μB": 0.7, "highest_filled_level": {"over_the_film's_valence_edge_eV": 0.35, "share_on_the_guest": 0.63}, "lowest_empty_level": {"over_the_film's_valence_edge_eV": 1.61, "share_on_the_guest": 0.63}, "atoms_within_3.6_Å_of_the_guest_xyz": "O -1.19 1.91 1.11; O 1.58 1.32 -1.70; O -2.26 1.05 -0.98; H 1.40 -2.30 -0.26; O 0.45 -0.81 -2.62; Si 0.83 0.74 -3.07; Si -2.51 2.13 0.19; O 3.28 -0.22 -0.38; O 1.15 2.45 1.91; H -0.03 -3.28 -0.55; C 0.97 -3.07 -0.92; Si 3.16 1.22 -1.17"}, "cell 3": {"from_its_crystal_eV": 2.32, "charge_correction_in_that_eV": 0.44, "film's_bonds_changed": "none", "neighbours_Å": "O 2.47, O 2.48, O 2.57", "guest's_Bader_charge_e": 0.84, "cell's_moment_μB": 1.0, "guest's_Hirshfeld_moment_μB": 0.59, "highest_filled_level": {"over_the_film's_valence_edge_eV": 1.32, "share_on_the_guest": 0.53}, "lowest_empty_level": {"over_the_film's_valence_edge_eV": 2.3, "share_on_the_guest": 0.53}, "atoms_within_3.6_Å_of_the_guest_xyz": "O 0.92 -2.03 -1.06; O 1.36 1.51 -1.43; O -1.70 0.43 1.87; O -1.07 2.33 -0.95; O 0.74 0.50 2.63; H -1.79 -2.02 -0.90; H -0.44 -2.34 1.88; Si 0.22 2.60 -1.92; H 1.29 -2.55 1.62; Si -0.77 0.86 3.13; Si 0.12 -3.32 -0.32; H -3.27 0.23 -0.94; C 0.32 -3.06 1.53; O 2.90 -0.70 1.89; Si 2.86 0.99 -1.91; Si 2.38 -1.97 -1.83"}}}, "+2": {"mean_from_its_crystal_eV": {"r²SCAN": 4.15, "r²SCAN+rVV10": 3.91, "PBEsol": 4.23}, "mean_from_the_free_atom_eV": {"r²SCAN": 3.08, "r²SCAN+rVV10": 2.58, "PBEsol": 3.03, "HSE06": 3.07, "DD-PBE0": 2.49}, "r²SCAN_lowest_sites": {"cell 1": {"from_its_crystal_eV": 3.91, "charge_correction_in_that_eV": 1.66, "film's_bonds_changed": "none", "neighbours_Å": "O 2.28, O 2.29, O 2.34, O 2.67", "guest's_Bader_charge_e": 1.39, "cell's_moment_μB": 0, "lowest_empty_level": {"over_the_film's_valence_edge_eV": 1.48, "share_on_the_guest": 0.47}, "atoms_within_3.6_Å_of_the_guest_xyz": "O 0.30 -1.99 1.08; O 1.67 1.55 0.23; O -0.89 -0.85 -1.99; H -1.51 1.66 -0.81; O -2.10 -1.31 1.00; O 0.74 0.84 2.46; C -0.93 1.94 -1.71; H -0.06 2.52 -1.39; Si -0.57 0.54 -2.88; Si -1.06 -2.03 2.06; O -2.47 1.18 1.44; Si 1.45 2.15 1.79; O 0.63 -2.77 -1.42; Si 0.92 -3.23 0.10; O 0.97 0.30 -3.28; Si -3.31 -0.19 1.08; Si -0.58 -2.43 -2.45; O -0.80 -1.04 3.32"}, "cell 2": {"from_its_crystal_eV": 4.73, "charge_correction_in_that_eV": 1.76, "film's_bonds_changed": "none", "neighbours_Å": "O 2.29, O 2.30, O 2.32, O 2.58", "guest's_Bader_charge_e": 1.35, "cell's_moment_μB": 0, "lowest_empty_level": {"over_the_film's_valence_edge_eV": 1.34, "share_on_the_guest": 0.42}, "atoms_within_3.6_Å_of_the_guest_xyz": "O 0.32 -0.14 -2.27; O 1.75 1.25 0.81; O 0.93 -2.09 0.40; H -1.68 -0.44 1.62; H -1.59 1.35 1.36; C -2.19 0.45 1.22; O -0.16 2.56 -0.32; H -1.81 -1.84 -0.92; C -2.22 -1.05 -1.56; O 2.57 -0.89 -1.30; Si -2.97 0.40 -0.55; Si 1.01 2.79 0.84; Si 2.52 -1.88 -0.05; Si 1.95 -0.18 -2.61; Si -1.12 -0.66 -3.00; H -1.61 -2.42 1.55; O -2.51 1.87 -1.13; O 3.12 -1.06 1.18; Si 3.13 0.52 1.51; Si -1.37 2.98 -1.38"}, "cell 3": {"from_its_crystal_eV": 3.82, "charge_correction_in_that_eV": 1.73, "film's_bonds_changed": "none", "neighbours_Å": "O 2.31, O 2.31, O 2.35, O 2.43, O 2.59", "guest's_Bader_charge_e": 1.43, "cell's_moment_μB": 0, "lowest_empty_level": {"over_the_film's_valence_edge_eV": 1.08, "share_on_the_guest": 0.48}, "atoms_within_3.6_Å_of_the_guest_xyz": "O 1.15 1.37 -1.45; O 0.62 -1.91 -1.14; O 0.51 0.41 2.26; O -1.86 0.30 1.53; O -1.25 2.01 -1.05; H -0.73 -2.43 1.74; Si -0.99 0.75 2.87; H -2.12 -2.08 -1.05; H 1.01 -2.61 1.46; O 2.64 -0.73 1.57; Si -0.01 2.45 -2.05; Si -0.16 -3.35 -0.48; C 0.04 -3.11 1.35; Si 2.06 -1.98 -2.03; Si 2.65 0.93 -2.10; Si 1.95 -0.16 2.92"}}}}, "doubts": ["Some of these results are doubtful; see the notes after them."], "notes_on_the_results": {"doubts": ["No lower charge than the stablest was tried."]}, "run_times": ["the guest's starting places, by geometry alone, 3 runs: 16 to 19 s each on 4 vCPUs (Intel Xeon).", "relaxations with a learned potential, and not DFT, 18 runs (129 atoms): 6 to 35 s each on one shared H100.", "relaxations at each charge, in r²SCAN at the searches' cutoff, in our DFT code, 3 runs (129 atoms): 831 to 2,440 s each on 8 vCPUs (AMD EPYC, Intel Xeon).", "single points in r²SCAN, then r²SCAN+rVV10, then PBEsol, with the search for lower states, in our DFT code, 12 runs (128 to 129 atoms): 62 to 637 s each on 8 vCPUs (AMD EPYC, Intel Xeon).", "single points in HSE06, then DD-PBE0, with the search for lower states, in our DFT code, 3 runs (128 atoms): 14 to 16 s each on one H200.", "single points in HSE06, then DD-PBE0, with the search for lower states, in our DFT code, 9 runs (129 atoms): 16 to 25 s each on one H100.", "relaxations of the film with the guest taken out, in r²SCAN at the searches' cutoff, in our DFT code, 3 runs (128 atoms): 112 to 301 s each on 4 vCPUs (AMD EPYC, Intel Xeon).", "the free atom in r²SCAN, in our DFT code (1 atoms): 21 s on 8 vCPUs (AMD EPYC).", "the free atom in r²SCAN+rVV10, in our DFT code (1 atoms): 33 s on 8 vCPUs (AMD EPYC).", "the free atom in PBEsol, in our DFT code (1 atoms): 8 s on 8 vCPUs (AMD EPYC).", "the free atom in HSE06, in our DFT code (1 atoms): 29 s on 8 vCPUs (AMD EPYC).", "the free atom in DD-PBE0, in our DFT code (1 atoms): 29 s on 8 vCPUs (AMD EPYC).", "the guest's own crystal, relaxed in r²SCAN, in our DFT code (2 atoms): 21 s on 8 vCPUs (AMD EPYC).", "the guest's own crystal, relaxed in r²SCAN+rVV10, in our DFT code (2 atoms): 26 s on 8 vCPUs (AMD EPYC).", "the guest's own crystal, relaxed in PBEsol, in our DFT code (2 atoms): 16 s on 8 vCPUs (AMD EPYC)."]}